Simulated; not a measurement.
{"formula": "Mg2CdS3", "space_group": "Fdd2", "property": "electric field gradients and quadrupole couplings", "method": {"name": "r²SCAN", "program": "dft", "known_error": "In our tests on 74 crystals, 83 quadrupole couplings of various elements lay typically 10% from the measured ones, and within 25% four times in five, though small ones can be far off."}, "notes": ["The gradients are for atoms at rest. Vzz is the tensor's principal value of largest size. A coupling is the size of eQVzz/h, for the isotope's tabulated quadrupole moment Q (Stone, IAEA, INDC(NDS)-0833, 2021). A site's number counts its element's sites in the structure's order.", "The remaining notes are on the crystal's structure and ground state.", "The gap in r²SCAN is typically 20 to 30% too narrow, by our tests."], "caution": "Some of these results are doubtful; see the notes after them.", "values": {"sites": {"Mg1": {"Vzz_1e21_V_per_m2": -0.09, "asymmetry": 0.21, "Vzz_axis": "at 72° to its shortest bond (to S)", "isotope": "25Mg", "quadrupole_coupling_size_MHz": 0.433, "highest_NQR_line_MHz": 0.129}, "Mg2": {"Vzz_1e21_V_per_m2": 0.129, "asymmetry": 0.64, "Vzz_axis": "along c", "isotope": "25Mg", "quadrupole_coupling_size_MHz": 0.623, "highest_NQR_line_MHz": 0.175}, "Mg3": {"Vzz_1e21_V_per_m2": -0.176, "asymmetry": 0.36, "Vzz_axis": "at 60° to its shortest bond (to S)", "isotope": "25Mg", "quadrupole_coupling_size_MHz": 0.849, "highest_NQR_line_MHz": 0.249}, "Cd": {"Vzz_1e21_V_per_m2": 0.49, "asymmetry": 0.39}, "S1": {"Vzz_1e21_V_per_m2": 3.33, "asymmetry": 0.11, "isotope": "33S", "quadrupole_coupling_size_MHz": 5.6, "highest_NQR_line_MHz": 2.8}, "S2": {"Vzz_1e21_V_per_m2": -3.46, "asymmetry": 0.84, "isotope": "33S", "quadrupole_coupling_size_MHz": 5.81, "highest_NQR_line_MHz": 3.23}, "S3": {"Vzz_1e21_V_per_m2": 3.41, "asymmetry": 0.05, "isotope": "33S", "quadrupole_coupling_size_MHz": 5.72, "highest_NQR_line_MHz": 2.86}}}, "structure": {"cell": {"a": 8.103, "b": 24.311, "c": 11.465}, "sites": [["Mg", "8a", 0, 0, 0], ["Mg", "8a", 0, 0, 0.4993], ["Mg", "16b", 0.0006, 0.166, 0.4989], ["Cd", "16b", 0.0008, 0.3319, 0.4992], ["S", "16b", 0.0002, 0.2465, 0.3702], ["S", "16b", 0.0075, 0.0814, 0.8751], ["S", "16b", 0.0075, 0.4171, 0.8774]], "relaxed_in": "r²SCAN", "starting_structure": "a calculated one from the Alexandria database"}, "ground_state": {"method": "r²SCAN", "program": "dft", "energy_above_hull_meV_per_atom": 21, "magnetic_order": "none"}, "notes_on_the_results": {"notes": ["Where the asymmetry is near 1, Vzz's sign and axis say little."]}, "run_times": {"this_property": ["r²SCAN single point with electric field gradients (24 atoms, 96 k-points): 15 s on 16 vCPUs (AMD EPYC)."]}}